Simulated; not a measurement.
{"material": "Al(111) on ReB₂(10−10) (rhenium diboride structure)", "family": "metal films on borides", "design": {"metal": "Al(111)", "substrate": "ReB2(10-10)"}, "interface": "Al(111) on ReB₂(10−10) (rhenium diboride structure)", "metal_structure": "fcc", "model": "A clean film on a clean face, at 0 K. It is strained to a common cell with at least six of its atoms to a layer, and never to a smaller one or a multiple of that, even where the two lattices match, so it usually meets the face at many different sites. The work of adhesion is the work to part them, or twice the metal's surface energy if that is less. The contact angle follows from it by the Young–Dupré equation.", "method": "r²SCAN+rVV10 with PAW at 450 eV, in the DFT code. The learned potential PET-MAD searched for the face's reconstruction and the film's placing, and DFT relaxed the lowest that it found, with the ceramic's lower half held and the film's outer layers rigid. There is no dipole correction. Each material's crystal and surface energy, and an insulator's band edges, were calculated once beforehand, and aren't among this design's timed runs.", "check_against_measurements": {"summary": "The work of adhesion was compared with published wetting, mostly read at second hand (Samsonov 1973, Passerone 2006 and 2007, and others). Nearly all is of liquid drops, whose works were divided by 0.78, the median ratio of the liquids' measured tensions to the calculated surface energies. On 18 pairs, changes were 1.21 J/m² off, against 1.36 for predicting none. All 18 were calculated to wet fully, though 13 were measured at over 90°, perhaps on oxidised faces. Each value is then twice the metal's surface energy, whatever the substrate. With one disputed pair, Cu on TiB₂, the method is no better than predicting no change. The height is unchecked. Those pairs are all on TiB₂, ZrB₂ and HfB₂, so the other borides are unchecked, as are films of Sb, Bi and compounds.", "properties": {"work of adhesion": {"bar": "missed, with an error in a change of 1.21 J/m² where at most 0.45 was allowed, and 55% of signs right where 80% were needed", "least_change_taken_as_resolved": "1.3 J/m²"}}}, "work_of_adhesion_J_per_m2": 2.06, "work_to_part_J_per_m2": 3.35, "work_to_part_before_sides_relax_J_per_m2": 3.7, "work_to_part_by_PET_MAD_J_per_m2": 2.93, "given_back_as_sides_relax_J_per_m2": {"film": 0.14, "ceramic": 0.21}, "contact_angle_degrees": 0, "metal_surface_energy_J_per_m2": 1.03, "ceramic_surface_energy_mean_of_both_faces_J_per_m2": 3.74, "first_layer_above_highest_ceramic_atom_angstrom": 1.93, "first_layer_to_nearest_ceramic_atom": {"Al–Re": {"least_angstrom": 2.51, "mean_angstrom": 2.74, "film_atoms": 16, "film_atoms_near_the_least": 11, "near_means_within_angstrom": 0.35}, "Al–B": {"least_angstrom": 2.22, "mean_angstrom": 2.49, "film_atoms": 16, "film_atoms_near_the_least": 12, "near_means_within_angstrom": 0.35}}, "in_the_top_angstrom_of_a_cell_of_the_bare_face": "2 Re and 4 B", "area_angstrom2": 108.0, "film_principal_strains": [0.0245, -0.0438], "angle_as_laid_between_film_shortest_in_plane_bond_and_face_shortest_repeat_degrees": 20.2, "k_mesh": [3, 2, 1], "crystals": ["ReB₂ is indexed in P63/mmc, with a = 2.897 Å, c = 7.457 Å, as DFT relaxed it. It started from the Crystallography Open Database's entry 2310090, which PET-MAD relaxed first."], "structure_relaxed_by_PET_MAD": {"cell_angstrom": [[-5.794, 7.457, 0.0], [-8.692, -7.457, 0.0], [0.0, 0.0, 28.202]], "elements": ["Re", "Re", "Re", "Re", "Re", "B", "B", "B", "B", "B", "B", "B", "B", "B", "B", "Re", "Re", "Re", "Re", "Re", "B", "B", "B", "B", "B", "B", "B", "B", "B", "B", "Re", "Re", "Re", "Re", "Re", "B", "B", "B", "B", "B", "B", "B", "B", "B", "B", "Re", "Re", "Re", "Re", "Re", "B", "B", "B", "B", "B", "B", "B", "B", "B", "B", "Re", "Re", "Re", "Re", "Re", "B", "B", "B", "B", "B", "B", "B", "B", "B", "B", "Re", "Re", "Re", "Re", "Re", "B", "B", "B", "B", "B", "B", "B", "B", "B", "B", "Re", "Re", "Re", "Re", "Re", "B", "B", "B", "B", "B", "B", "B", "B", "B", "B", "Re", "Re", "Re", "Re", "Re", "B", "B", "B", "B", "B", "B", "B", "B", "B", "B", "Al", "Al", "Al", "Al", "Al", "Al", "Al", "Al", "Al", "Al", "Al", "Al", "Al", "Al", "Al", "Al", "Al", "Al", "Al", "Al", "Al", "Al", "Al", "Al", "Al", "Al", "Al", "Al", "Al", "Al", "Al", "Al", "Al", "Al", "Al", "Al", "Al", "Al", "Al", "Al", "Al", "Al", "Al", "Al", "Al", "Al", "Al", "Al", "Al", "Al", "Al", "Al", "Al", "Al", "Al", "Al", "Al", "Al", "Al", "Al", "Al", "Al", "Al", "Al"], "positions_angstrom": [[-11.588, 1.864, 5.502], [-8.69, 1.864, 5.502], [-5.793, 1.864, 5.502], [-2.896, 1.864, 5.502], [-8.69, -5.593, 5.502], [-5.793, -3.385, 5.5], [-8.69, 4.072, 5.5], [-5.793, 4.072, 5.5], [-11.588, -3.385, 5.5], [-8.69, -3.385, 5.5], [-5.793, -0.344, 5.502], [-2.896, -0.344, 5.502], [-5.793, 7.113, 5.502], [-11.588, -0.344, 5.502], [-8.69, -0.344, 5.502], [-4.345, -1.865, 6.213], [-7.242, 5.592, 6.213], [-13.037, -1.865, 6.213], [-10.14, -1.865, 6.213], [-7.242, -1.865, 6.213], [-10.139, 3.374, 6.113], [-7.242, 3.374, 6.113], [-4.345, 3.374, 6.113], [-10.139, -4.083, 6.113], [-7.242, -4.083, 6.113], [-10.139, 0.354, 6.113], [-7.242, 0.354, 6.113], [-4.345, 0.354, 6.113], [-1.447, 0.354, 6.113], [-13.036, 0.354, 6.113], [-10.14, 1.864, 7.865], [-7.243, 1.864, 7.865], [-4.346, 1.864, 7.865], [-10.14, -5.593, 7.865], [-7.243, -5.593, 7.865], [-4.346, -3.378, 7.872], [-7.243, 4.079, 7.872], [-4.346, 4.079, 7.872], [-10.14, -3.378, 7.872], [-7.243, -3.378, 7.872], [-4.346, -0.35, 7.872], [-1.448, -0.35, 7.872], [-13.037, -0.35, 7.872], [-10.14, -0.35, 7.872], [-7.243, -0.35, 7.872], [-5.794, -1.864, 8.704], [-2.897, -1.864, 8.704], [-5.794, 5.593, 8.704], [-11.589, -1.864, 8.704], [-8.692, -1.864, 8.704], [-5.794, -4.087, 8.704], [-8.692, 3.37, 8.704], [-5.794, 3.37, 8.704], [-2.897, 3.37, 8.704], [-8.692, -4.087, 8.704], [-11.589, 0.358, 8.704], [-8.692, 0.358, 8.704], [-5.794, 0.358, 8.704], [-2.897, 0.358, 8.704], [-8.692, -7.098, 8.704], [-11.586, 1.863, 10.417], [-8.691, 1.868, 10.409], [-5.791, 1.864, 10.395], [-2.9, 1.861, 10.401], [-8.69, -5.599, 10.407], [-5.792, -3.372, 10.387], [-8.694, 4.092, 10.385], [-5.798, 4.088, 10.384], [-11.588, -3.371, 10.374], [-8.689, -3.374, 10.372], [-5.793, -0.359, 10.376], [-2.896, -0.36, 10.389], [-5.795, 7.095, 10.384], [-11.591, -0.357, 10.383], [-8.691, -0.356, 10.37], [-4.348, -1.865, 11.226], [-7.243, 5.593, 11.232], [-13.035, -1.868, 11.216], [-10.133, -1.865, 11.195], [-7.247, -1.871, 11.2], [-10.138, 3.38, 11.237], [-7.248, 3.389, 11.215], [-4.342, 3.377, 11.206], [-10.137, -4.078, 11.193], [-7.246, -4.083, 11.217], [-10.137, 0.354, 11.211], [-7.244, 0.347, 11.191], [-4.35, 0.349, 11.216], [-1.444, 0.341, 11.223], [-13.04, 0.348, 11.229], [-10.124, 1.874, 12.93], [-7.26, 1.872, 12.88], [-4.344, 1.862, 12.92], [-10.121, -5.606, 12.889], [-7.25, -5.615, 12.922], [-4.351, -3.355, 12.926], [-7.258, 4.104, 12.91], [-4.319, 4.089, 12.877], [-10.122, -3.377, 12.854], [-7.253, -3.393, 12.889], [-4.367, -0.361, 12.897], [-1.43, -0.374, 12.924], [-13.036, -0.379, 12.908], [-10.126, -0.346, 12.868], [-7.25, -0.355, 12.853], [-5.843, -1.866, 13.666], [-2.919, -1.818, 13.743], [-5.761, 5.532, 13.725], [-11.54, -1.868, 13.66], [-8.692, -1.861, 13.679], [-5.791, -4.105, 13.706], [-8.683, 3.395, 13.762], [-5.793, 3.361, 13.633], [-2.866, 3.387, 13.612], [-8.737, -4.09, 13.712], [-11.594, 0.358, 13.658], [-8.652, 0.351, 13.67], [-5.832, 0.346, 13.642], [-2.898, 0.368, 13.674], [-8.685, -7.122, 13.781], [-17.772, 2.493, 15.576], [-15.153, 1.892, 15.468], [-19.903, 1.054, 15.72], [-17.42, -0.157, 15.927], [-20.655, 6.705, 15.931], [-18.308, 5.576, 15.965], [-21.893, -0.804, 15.66], [-19.422, -1.909, 16.003], [-22.805, 4.451, 15.968], [-20.27, 3.792, 15.887], [-24.506, -2.93, 15.632], [-21.723, -3.574, 15.397], [-25.01, 2.737, 15.677], [-22.501, 1.843, 15.459], [-27.162, 1.011, 15.584], [-24.64, -0.128, 15.36], [-18.676, 3.996, 18.086], [-16.162, 3.075, 17.949], [-20.93, 2.142, 18.055], [-18.366, 1.248, 18.101], [-15.829, 0.34, 18.114], [-19.059, 6.901, 18.122], [-23.082, 0.299, 17.948], [-20.532, -0.604, 18.102], [-17.967, -1.582, 18.196], [-21.231, 4.949, 18.147], [-25.199, -1.553, 18.037], [-22.686, -2.483, 17.962], [-20.188, -3.459, 18.072], [-23.467, 3.022, 18.117], [-22.336, -5.251, 17.938], [-25.603, 1.217, 17.924], [-19.673, 5.304, 20.399], [-17.138, 4.372, 20.399], [-21.846, 3.44, 20.399], [-19.311, 2.508, 20.399], [-16.776, 1.576, 20.399], [-14.241, 0.643, 20.399], [-24.019, 1.576, 20.399], [-21.484, 0.643, 20.399], [-18.949, -0.289, 20.399], [-16.414, -1.221, 20.399], [-26.192, -0.289, 20.399], [-23.657, -1.221, 20.399], [-21.122, -2.153, 20.399], [-18.587, -3.085, 20.399], [-23.295, -4.017, 20.399], [-20.76, -4.949, 20.399], [-17.742, 2.818, 22.702], [-15.206, 1.886, 22.702], [-19.914, 0.954, 22.702], [-17.379, 0.022, 22.702], [-20.639, 6.547, 22.702], [-18.104, 5.615, 22.702], [-22.087, -0.91, 22.702], [-19.552, -1.842, 22.702], [-22.812, 4.683, 22.702], [-20.277, 3.75, 22.702], [-24.26, -2.774, 22.702], [-21.725, -3.706, 22.702], [-24.985, 2.818, 22.702], [-22.45, 1.886, 22.702], [-27.158, 0.954, 22.702], [-24.622, 0.022, 22.702]]}, "structure_relaxed_by_DFT": {"cell_angstrom": [[-5.794, 7.457, 0.0], [-8.692, -7.457, 0.0], [0.0, 0.0, 28.202]], "elements": ["Re", "Re", "Re", "Re", "Re", "B", "B", "B", "B", "B", "B", "B", "B", "B", "B", "Re", "Re", "Re", "Re", "Re", "B", "B", "B", "B", "B", "B", "B", "B", "B", "B", "Re", "Re", "Re", "Re", "Re", "B", "B", "B", "B", "B", "B", "B", "B", "B", "B", "Re", "Re", "Re", "Re", "Re", "B", "B", "B", "B", "B", "B", "B", "B", "B", "B", "Re", "Re", "Re", "Re", "Re", "B", "B", "B", "B", "B", "B", "B", "B", "B", "B", "Re", "Re", "Re", "Re", "Re", "B", "B", "B", "B", "B", "B", "B", "B", "B", "B", "Re", "Re", "Re", "Re", "Re", "B", "B", "B", "B", "B", "B", "B", "B", "B", "B", "Re", "Re", "Re", "Re", "Re", "B", "B", "B", "B", "B", "B", "B", "B", "B", "B", "Al", "Al", "Al", "Al", "Al", "Al", "Al", "Al", "Al", "Al", "Al", "Al", "Al", "Al", "Al", "Al", "Al", "Al", "Al", "Al", "Al", "Al", "Al", "Al", "Al", "Al", "Al", "Al", "Al", "Al", "Al", "Al", "Al", "Al", "Al", "Al", "Al", "Al", "Al", "Al", "Al", "Al", "Al", "Al", "Al", "Al", "Al", "Al", "Al", "Al", "Al", "Al", "Al", "Al", "Al", "Al", "Al", "Al", "Al", "Al", "Al", "Al", "Al", "Al"], "positions_angstrom": [[-11.588, 1.864, 5.502], [-8.69, 1.864, 5.502], [-5.793, 1.864, 5.502], [-2.896, 1.864, 5.502], [-8.69, -5.593, 5.502], [-5.793, -3.385, 5.5], [-8.69, 4.072, 5.5], [-5.793, 4.072, 5.5], [-11.588, -3.385, 5.5], [-8.69, -3.385, 5.5], [-5.793, -0.344, 5.502], [-2.896, -0.344, 5.502], [-5.793, 7.113, 5.502], [-11.588, -0.344, 5.502], [-8.69, -0.344, 5.502], [-4.345, -1.865, 6.213], [-7.242, 5.592, 6.213], [-13.037, -1.865, 6.213], [-10.14, -1.865, 6.213], [-7.242, -1.865, 6.213], [-10.139, 3.374, 6.113], [-7.242, 3.374, 6.113], [-4.345, 3.374, 6.113], [-10.139, -4.083, 6.113], [-7.242, -4.083, 6.113], [-10.139, 0.354, 6.113], [-7.242, 0.354, 6.113], [-4.345, 0.354, 6.113], [-1.447, 0.354, 6.113], [-13.036, 0.354, 6.113], [-10.14, 1.864, 7.865], [-7.243, 1.864, 7.865], [-4.346, 1.864, 7.865], [-10.14, -5.593, 7.865], [-7.243, -5.593, 7.865], [-4.346, -3.378, 7.872], [-7.243, 4.079, 7.872], [-4.346, 4.079, 7.872], [-10.14, -3.378, 7.872], [-7.243, -3.378, 7.872], [-4.346, -0.35, 7.872], [-1.448, -0.35, 7.872], [-13.037, -0.35, 7.872], [-10.14, -0.35, 7.872], [-7.243, -0.35, 7.872], [-5.794, -1.864, 8.704], [-2.897, -1.864, 8.704], [-5.794, 5.593, 8.704], [-11.589, -1.864, 8.704], [-8.692, -1.864, 8.704], [-5.794, -4.087, 8.704], [-8.692, 3.37, 8.704], [-5.794, 3.37, 8.704], [-2.897, 3.37, 8.704], [-8.692, -4.087, 8.704], [-11.589, 0.358, 8.704], [-8.692, 0.358, 8.704], [-5.794, 0.358, 8.704], [-2.897, 0.358, 8.704], [-8.692, -7.098, 8.704], [-11.587, 1.865, 10.427], [-8.692, 1.87, 10.417], [-5.792, 1.865, 10.409], [-2.897, 1.862, 10.412], [-8.69, -5.598, 10.419], [-5.792, -3.37, 10.389], [-8.693, 4.091, 10.386], [-5.796, 4.09, 10.382], [-11.585, -3.37, 10.379], [-8.688, -3.374, 10.377], [-5.793, -0.361, 10.379], [-2.894, -0.361, 10.386], [-5.793, 7.096, 10.387], [-11.59, -0.358, 10.386], [-8.692, -0.356, 10.375], [-4.344, -1.866, 11.226], [-7.243, 5.595, 11.233], [-13.036, -1.864, 11.221], [-10.132, -1.861, 11.201], [-7.248, -1.869, 11.204], [-10.136, 3.378, 11.24], [-7.244, 3.382, 11.217], [-4.343, 3.372, 11.205], [-10.135, -4.087, 11.204], [-7.245, -4.09, 11.224], [-10.136, 0.36, 11.215], [-7.244, 0.354, 11.198], [-4.346, 0.355, 11.214], [-1.446, 0.348, 11.229], [-13.039, 0.352, 11.237], [-10.133, 1.881, 12.923], [-7.248, 1.875, 12.884], [-4.346, 1.864, 12.91], [-10.132, -5.602, 12.902], [-7.241, -5.615, 12.923], [-4.341, -3.356, 12.928], [-7.26, 4.103, 12.908], [-4.331, 4.086, 12.881], [-10.119, -3.385, 12.875], [-7.253, -3.394, 12.904], [-4.354, -0.358, 12.896], [-1.429, -0.373, 12.926], [-13.042, -0.376, 12.922], [-10.131, -0.339, 12.885], [-7.252, -0.345, 12.87], [-5.834, -1.853, 13.639], [-2.914, -1.824, 13.697], [-5.768, 5.539, 13.685], [-11.548, -1.879, 13.634], [-8.694, -1.852, 13.653], [-5.783, -4.096, 13.703], [-8.674, 3.392, 13.756], [-5.794, 3.377, 13.605], [-2.886, 3.389, 13.59], [-8.718, -4.103, 13.722], [-11.593, 0.359, 13.673], [-8.663, 0.374, 13.678], [-5.809, 0.343, 13.608], [-2.899, 0.354, 13.649], [-8.689, -7.119, 13.777], [-17.75, 2.544, 15.613], [-15.13, 1.88, 15.482], [-19.916, 1.004, 15.712], [-17.408, -0.134, 15.883], [-20.652, 6.667, 15.91], [-18.282, 5.553, 15.962], [-21.946, -0.887, 15.724], [-19.413, -1.929, 15.99], [-22.784, 4.46, 15.922], [-20.257, 3.744, 15.846], [-24.413, -2.872, 15.697], [-21.701, -3.614, 15.436], [-25.01, 2.703, 15.682], [-22.505, 1.823, 15.473], [-27.143, 0.986, 15.624], [-24.634, -0.125, 15.42], [-18.706, 4.001, 18.118], [-16.195, 3.088, 17.993], [-20.941, 2.146, 18.078], [-18.378, 1.244, 18.131], [-15.846, 0.343, 18.118], [-19.081, 6.897, 18.13], [-23.097, 0.304, 17.985], [-20.543, -0.604, 18.124], [-17.98, -1.567, 18.213], [-21.244, 4.933, 18.151], [-25.223, -1.516, 18.063], [-22.704, -2.497, 17.993], [-20.204, -3.456, 18.098], [-23.484, 3.034, 18.124], [-22.359, -5.255, 17.978], [-25.621, 1.241, 18.017], [-19.692, 5.31, 20.455], [-17.157, 4.378, 20.455], [-21.865, 3.446, 20.455], [-19.33, 2.514, 20.455], [-16.795, 1.582, 20.455], [-14.26, 0.65, 20.455], [-24.038, 1.582, 20.455], [-21.503, 0.65, 20.455], [-18.968, -0.282, 20.455], [-16.433, -1.214, 20.455], [-26.211, -0.282, 20.455], [-23.676, -1.214, 20.455], [-21.141, -2.146, 20.455], [-18.606, -3.079, 20.455], [-23.314, -4.011, 20.455], [-20.779, -4.943, 20.455], [-17.761, 2.825, 22.758], [-15.226, 1.893, 22.758], [-19.934, 0.961, 22.758], [-17.398, 0.028, 22.758], [-20.658, 6.553, 22.758], [-18.123, 5.621, 22.758], [-22.106, -0.904, 22.758], [-19.571, -1.836, 22.758], [-22.831, 4.689, 22.758], [-20.296, 3.757, 22.758], [-24.279, -2.768, 22.758], [-21.744, -3.7, 22.758], [-25.004, 2.825, 22.758], [-22.469, 1.893, 22.758], [-27.177, 0.961, 22.758], [-24.642, 0.028, 22.758]]}, "work_of_adhesion_is_capped": "The calculated work to part is larger than the metal's own work of cohesion, so the work of adhesion is the latter. The work to part is the interface's, and a margin of under about 0.1 J/m² doesn't settle which would break first.", "run_times": ["search of a film's placings with PET-MAD (184 atoms): 199 s on 16 vCPUs (AMD EPYC).", "r²SCAN+rVV10 relaxation of a slab, 5 runs (64 to 184 atoms): 48 to 344 s each on 16 vCPUs (Intel Xeon)."]}